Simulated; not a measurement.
{"formula": "Ga2SiSe", "space_group": "I-42d", "property": "electric field gradients and quadrupole couplings", "method": {"name": "r²SCAN", "program": "dft", "known_error": "In our tests on 74 crystals, 83 quadrupole couplings of various elements lay typically 10% from the measured ones, and within 25% four times in five, though small ones can be far off."}, "notes": ["The gradients are for atoms at rest. Vzz is the tensor's principal value of largest size. A coupling is the size of eQVzz/h, for the isotope's tabulated quadrupole moment Q (Stone, IAEA, INDC(NDS)-0833, 2021).", "The remaining notes are on the crystal's structure and ground state.", "The gap in r²SCAN is typically 20 to 30% too narrow, by our tests."], "structure": {"cell": {"a": 5.679, "c": 11.481}, "sites": [["Ga", "8d", 0.2233, 0.25, 0.125], ["Si", "4a", 0, 0, 0], ["Se", "4b", 0, 0, 0.5]], "relaxed_in": "r²SCAN", "starting_structure": "a calculated one from the Alexandria database"}, "values": {"sites": {"Ga": {"Vzz_1e21_V_per_m2": -16.2, "asymmetry": 0.45, "Vzz_axis": "at 32° to its shortest bond (to Si)", "isotope": "69Ga", "quadrupole_coupling_size_MHz": 66.8, "highest_NQR_line_MHz": 34.5}, "Si": {"Vzz_1e21_V_per_m2": -0.24, "asymmetry": 0.0}, "Se": {"Vzz_1e21_V_per_m2": 0.29, "asymmetry": 0.0}}}, "ground_state": {"method": "r²SCAN", "program": "dft", "energy_above_hull_meV_per_atom": 37, "magnetic_order": "none"}, "notes_on_the_results": {"notes": ["By Löwdin's projections, Ga's p orbital along the axis of Vzz holds 0.78 electrons, and the two across it 0.52 each on average. These counts move charge from anions to cations, so they compare only between sites with like neighbours, and to about 0.03 electron. In our tests such counts followed large changes of a gradient, but not always those of about 10%."]}, "run_times": {"this_property": ["r²SCAN single point with electric field gradients (8 atoms, 200 k-points): 8 s on 4 vCPUs (AMD EPYC).", "r²SCAN single point (8 atoms, 200 k-points): 11 s on 4 vCPUs (AMD EPYC).", "Together these used 76 vCPU-seconds."]}}